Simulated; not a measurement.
{"material": "KTaO₃/CaHfO₃ on CaHfO₃(001)", "family": "junctions of perovskite oxides", "design": {"substrate": "CaHfO3", "face": "001", "first": "KTaO3", "second": "CaHfO3"}, "junction": "KTaO₃/CaHfO₃ on CaHfO₃(001)", "structure": "perovskite", "substrate": "CaHfO₃", "face": "(001)", "method": {"program": "dft", "version": "0.2.0 for most permittivities and relaxations of superlattices", "settings": "PAW at 520 eV. Each layer is relaxed in r²SCAN as a strained bulk crystal. Its band edges are those of a dielectric-dependent hybrid, which is PBE0 with its share of exact exchange set once to the inverse of the layer's electronic permittivity in r²SCAN. r²SCAN adds the shifts from a finer k-mesh and from spin–orbit coupling. The potentials at the atoms of an r²SCAN superlattice line up the two layers, whose middles are held while the interfaces relax, and the barriers are the mean of its two interfaces'."}, "check_against_measurements": {"summary": "The barrier for holes was compared with five measured junctions (Schafranek et al., 2011; Treske et al., 2015; Baniecki et al., 2017; Kim et al., 2019; Hoffmann et al., 2026), which are too few for a verdict. Two of the five are photoemission values that their authors think 0.3 and 0.4 eV too small, and two more junctions were left out since laboratories disagree. Its mean error was 0.58 eV in a value, more than the measured values' mean size of 0.34 eV, and 0.43 eV in a change between two junctions, which beats predicting no change (0.73 eV) only through one of the five. Two barriers calculated as 1.1 eV were measured as 0.16 and 0.30 eV, and one calculated as −0.54 eV as 0.15 eV. HSE06, which hadn't been chosen beforehand, did better on the same five, with 0.37 eV in a value and 0.16 eV in a change. The barrier for electrons did worse than predicting no change, with a mean error of 1.2 eV on six junctions, whose values were derived from valence offsets and gaps, or from tunnelling fits that their authors call underestimates (Kim et al., 2017 and 2019; Cho et al., 2021). Alloys and the gaps are unchecked.", "properties": {"barrier for holes": {"bar": "missed, with too few cases, an error in a change of 0.43 eV, against a bar of 0.35 and 0.73 for predicting no change, and an error in a value of 0.58 eV, against a bar of 0.17", "least_change_taken_as_resolved": "0.75 eV"}}, "failed": {"barrier for electrons": "an error in a change of 0.83 eV, against a bar of 0.13 and 0.27 for predicting no change"}}, "warnings": "An alloy is one small ordered cell, the interfaces are undoped, and the atoms don't vibrate. Whether a layer could be grown, or would relax its strain, separate or take another structure, is untested. Each bulk layer keeps a centre of inversion, so a ferroelectric is calculated unpolarised. The superlattice's free planes can polarise. In five junctions with a titanate, barring their moves in the plane changed the r²SCAN line-up by up to 0.05 eV. Relaxed in the DFT code's r²SCAN, eleven alloys' lattice constants lay from 0.1% below to 0.8% above the interpolated ones, so an alloy's strains can be out by that much. Two B cations in equal amounts are in rock-salt order, whose gap may be far from a random alloy's. The layers share an AO plane at one interface and a BO₂ plane at the other, and the barriers are the mean of the two. Those planes leave no charge even where the cations' valences differ, so any electron gas is left out.", "definitions": "The barrier for electrons is the second layer's conduction edge less the first's, and that for holes is the first's valence edge less the second's. Of the four methods, the last is the result, and the only one that the check against measurements speaks of. The substrate only sets the lattice in the plane. Strain is positive under tension, against a lattice that in an alloy is interpolated linearly between calculated ones.", "barriers_from_the_first_layer_into_the_second_eV": {"r²SCAN": {"electrons": 2.292, "holes": 0.027}, "HSE06": {"electrons": 2.422, "holes": 0.057}, "dielectric-dependent hybrid": {"electrons": 2.546, "holes": 0.296}, "that hybrid with spin–orbit coupling": {"electrons": 2.664, "holes": 0.258}}, "calculated_alignment": "straddling (type I)", "layers": [{"material": "KTaO₃", "is_an_ordered_model_of_an_alloy": false, "strains_along_the_cell_vectors_in_the_plane_percent": [-0.04, -0.04], "principal_strains_in_the_plane_percent": [-0.04, -0.04], "strain_along_the_growth_percent": 0.02, "mean_bonds_A": {"Ta–O": 1.995}, "mean_B_O_B_angles_degrees": {"in the plane": 180.0, "across the plane": 180.0}, "electronic_permittivity_r2scan": 4.91, "share_of_exact_exchange": 0.204, "orbitals_of_the_edges_r2scan": {"valence": {"O 2p": 1.0}, "conduction": {"Ta 5d": 1.0}}, "gap_eV": {"r²SCAN": 2.627, "HSE06": 3.58, "dielectric-dependent hybrid": 3.923, "that hybrid with spin–orbit coupling": 3.776}, "structure_before_relaxing_A": {"symbols": ["O", "O", "O", "O", "O", "O", "O", "O", "O", "O", "O", "O", "Ta", "Ta", "Ta", "Ta", "K", "K", "K", "K"], "cell": [[5.641, 0.0, 0.0], [0.0, 5.641, 0.0], [0.0, 0.0, 7.981697]], "positions": [[1.269225, 1.551275, -0.199553], [4.089725, 1.269225, 0.199553], [1.551275, 4.371775, -0.199553], [4.371775, 4.089725, 0.199553], [0.282036, 0.0, 1.995424], [2.538464, 2.8205, 1.995424], [1.269225, 1.551275, 4.190401], [4.089725, 1.269225, 3.791296], [1.551275, 4.371775, 4.190401], [4.371775, 4.089725, 3.791296], [-0.282036, 0.0, 5.986273], [3.102536, 2.8205, 5.986273], [0.0, 0.0, 0.0], [2.8205, 2.8205, 0.0], [0.0, 0.0, 3.990849], [2.8205, 2.8205, 3.990849], [2.8205, 0.0, 1.995424], [0.0, 2.8205, 1.995424], [2.8205, 0.0, 5.986273], [0.0, 2.8205, 5.986273]]}, "structure_after_relaxing_A": {"symbols": ["O", "O", "O", "O", "O", "O", "O", "O", "O", "O", "O", "O", "Ta", "Ta", "Ta", "Ta", "K", "K", "K", "K"], "cell": [[5.641, 0.0, 0.0], [0.0, 5.641, 0.0], [0.0, 0.0, 7.981359]], "positions": [[1.41024, 1.410261, 7.981319], [4.23074, 1.410239, 4e-05], [1.41026, 4.230761, 7.981319], [4.23076, 4.230739, 4e-05], [4.7e-05, 3.2e-05, 1.99534], [2.820453, 2.820532, 1.99534], [1.41024, 1.410261, 3.99072], [4.23074, 1.410239, 3.990639], [1.41026, 4.230761, 3.99072], [4.23076, 4.230739, 3.990639], [5.640953, -3.2e-05, 5.986019], [2.820547, 2.820468, 5.986019], [0.0, 0.0, 0.0], [2.8205, 2.8205, 0.0], [0.0, 0.0, 3.990679], [2.8205, 2.8205, 3.990679], [2.82051, 2.4e-05, 1.99534], [-1e-05, 2.820524, 1.99534], [2.82049, -2.4e-05, 5.986019], [1e-05, 2.820476, 5.986019]]}}, {"material": "CaHfO₃", "is_an_ordered_model_of_an_alloy": false, "strains_along_the_cell_vectors_in_the_plane_percent": [0.0, 0.0], "principal_strains_in_the_plane_percent": [0.0, 0.0], "strain_along_the_growth_percent": -0.04, "mean_bonds_A": {"Hf–O": 2.082}, "mean_B_O_B_angles_degrees": {"in the plane": 147.2, "across the plane": 145.7}, "electronic_permittivity_r2scan": 4.09, "share_of_exact_exchange": 0.245, "orbitals_of_the_edges_r2scan": {"valence": {"O 2p": 0.982, "Hf 5p": 0.007, "Hf 4f": 0.009}, "conduction": {"O 2p": 0.034, "Hf 5d": 0.966}}, "gap_eV": {"r²SCAN": 4.946, "HSE06": 6.06, "dielectric-dependent hybrid": 6.765, "that hybrid with spin–orbit coupling": 6.698}, "structure_before_relaxing_A": {"symbols": ["O", "O", "O", "O", "O", "O", "O", "O", "O", "O", "O", "O", "Hf", "Hf", "Hf", "Hf", "Ca", "Ca", "Ca", "Ca"], "cell": [[5.641, 0.0, 0.0], [0.0, 5.641, 0.0], [0.0, 0.0, 7.977]], "positions": [[1.269225, 1.551275, -0.199439], [4.089725, 1.269225, 0.199439], [1.551275, 4.371775, -0.199439], [4.371775, 4.089725, 0.199439], [0.28203, 0.0, 1.99425], [2.53847, 2.8205, 1.99425], [1.269225, 1.551275, 4.187939], [4.089725, 1.269225, 3.789061], [1.551275, 4.371775, 4.187939], [4.371775, 4.089725, 3.789061], [-0.28203, 0.0, 5.98275], [3.10253, 2.8205, 5.98275], [0.0, 0.0, 0.0], [2.8205, 2.8205, 0.0], [0.0, 0.0, 3.9885], [2.8205, 2.8205, 3.9885], [2.8205, 0.0, 1.99425], [0.0, 2.8205, 1.99425], [2.8205, 0.0, 5.98275], [0.0, 2.8205, 5.98275]]}, "structure_after_relaxing_A": {"symbols": ["O", "O", "O", "O", "O", "O", "O", "O", "O", "O", "O", "O", "Hf", "Hf", "Hf", "Hf", "Ca", "Ca", "Ca", "Ca"], "cell": [[5.641, 0.0, 0.0], [0.0, 5.641, 0.0], [0.0, 0.0, 7.97383]], "positions": [[1.128593, 1.690148, 7.54097], [3.949093, 1.130352, 0.43286], [1.691907, 4.510648, 7.54097], [4.512407, 3.950852, 0.43286], [0.578822, 0.209228, 1.993457], [2.241678, 3.029728, 1.993457], [1.128593, 1.690148, 4.419775], [3.949093, 1.130352, 3.554055], [1.691907, 4.510648, 4.419775], [4.512407, 3.950852, 3.554055], [5.062178, -0.209228, 5.980372], [3.399322, 2.611272, 5.980372], [0.0, 0.0, -0.0], [2.8205, 2.8205, -0.0], [0.0, 0.0, 3.986915], [2.8205, 2.8205, 3.986915], [2.877977, -0.253502, 1.993457], [-0.057477, 2.566998, 1.993457], [2.763023, 0.253502, 5.980372], [0.057477, 3.074002, 5.980372]]}}], "superlattice": {"thicknesses_A": {"CaHfO₃": 21.9, "KTaO₃": 25.9}, "atoms_held": [1, 3, 6, 8, 11, 14, 17, 20, 23, 26, 29, 31, 34, 36, 39, 42, 45, 48, 51, 53, 56, 59, 63, 66, 70, 73, 76, 79, 82, 85, 89, 92, 95, 98, 102, 105, 108, 111, 115, 118], "structure_before_relaxing_A": {"symbols": ["O", "O", "O", "O", "O", "O", "O", "O", "O", "O", "O", "O", "O", "O", "O", "O", "O", "O", "O", "O", "O", "O", "O", "O", "O", "O", "O", "O", "O", "O", "O", "O", "O", "Hf", "Hf", "Hf", "Hf", "Hf", "Hf", "Hf", "Hf", "Hf", "Hf", "Hf", "Ca", "Ca", "Ca", "Ca", "Ca", "Ca", "Ca", "Ca", "Ca", "Ca", "Ca", "O", "O", "O", "O", "O", "O", "O", "O", "O", "O", "O", "O", "O", "O", "O", "O", "O", "O", "O", "O", "O", "O", "O", "O", "O", "O", "O", "O", "O", "O", "O", "O", "O", "O", "O", "O", "O", "O", "O", "Ta", "Ta", "Ta", "Ta", "Ta", "Ta", "Ta", "Ta", "Ta", "Ta", "Ta", "Ta", "Ta", "K", "K", "K", "K", "K", "K", "K", "K", "K", "K", "K", "K", "K"], "cell": [[5.641, 0.0, 0.0], [0.0, 5.641, 0.0], [0.0, 0.0, 47.867449]], "positions": [[1.128593, 1.690148, 47.434589], [1.128593, 1.690148, 7.54097], [1.128593, 1.690148, 15.5148], [3.949093, 1.130352, 8.40669], [3.949093, 1.130352, 16.38052], [1.691907, 4.510648, 47.434589], [1.691907, 4.510648, 7.54097], [1.691907, 4.510648, 15.5148], [4.512407, 3.950852, 8.40669], [4.512407, 3.950852, 16.38052], [0.578822, 0.209228, 1.993457], [0.578822, 0.209228, 9.967287], [0.578822, 0.209228, 17.941117], [2.241678, 3.029728, 1.993457], [2.241678, 3.029728, 9.967287], [2.241678, 3.029728, 17.941117], [1.128593, 1.690148, 4.419775], [1.128593, 1.690148, 12.393605], [1.128593, 1.690148, 20.367435], [3.949093, 1.130352, 3.554055], [3.949093, 1.130352, 11.527885], [3.949093, 1.130352, 19.501715], [1.691907, 4.510648, 4.419775], [1.691907, 4.510648, 12.393605], [1.691907, 4.510648, 20.367435], [4.512407, 3.950852, 3.554055], [4.512407, 3.950852, 11.527885], [4.512407, 3.950852, 19.501715], [5.062178, 5.431772, 5.980372], [5.062178, 5.431772, 13.954202], [3.399322, 2.611272, 5.980372], [3.399322, 2.611272, 13.954202], [3.399322, 2.611272, 21.928032], [0.0, 0.0, 0.0], [0.0, 0.0, 7.97383], [0.0, 0.0, 15.94766], [2.8205, 2.8205, 7.97383], [2.8205, 2.8205, 15.94766], [0.0, 0.0, 3.986915], [0.0, 0.0, 11.960745], [0.0, 0.0, 19.934575], [2.8205, 2.8205, 3.986915], [2.8205, 2.8205, 11.960745], [2.8205, 2.8205, 19.934575], [2.877977, 5.387498, 1.993457], [2.877977, 5.387498, 9.967287], [2.877977, 5.387498, 17.941117], [5.583523, 2.566998, 1.993457], [5.583523, 2.566998, 9.967287], [5.583523, 2.566998, 17.941117], [2.763023, 0.253502, 5.980372], [2.763023, 0.253502, 13.954202], [0.057477, 3.074002, 5.980372], [0.057477, 3.074002, 13.954202], [0.057477, 3.074002, 21.928032], [1.41024, 1.410261, 23.923332], [1.41024, 1.410261, 31.904691], [1.41024, 1.410261, 39.88605], [4.23074, 1.410239, 23.923412], [4.23074, 1.410239, 31.904771], [4.23074, 1.410239, 39.88613], [4.23074, 1.410239, 4e-05], [1.41026, 4.230761, 23.923332], [1.41026, 4.230761, 31.904691], [1.41026, 4.230761, 39.88605], [4.23076, 4.230739, 23.923412], [4.23076, 4.230739, 31.904771], [4.23076, 4.230739, 39.88613], [4.23076, 4.230739, 4e-05], [4.7e-05, 3.2e-05, 25.918712], [4.7e-05, 3.2e-05, 33.900071], [4.7e-05, 3.2e-05, 41.88143], [2.820453, 2.820532, 25.918712], [2.820453, 2.820532, 33.900071], [2.820453, 2.820532, 41.88143], [1.41024, 1.410261, 27.914092], [1.41024, 1.410261, 35.895451], [1.41024, 1.410261, 43.87681], [4.23074, 1.410239, 27.914011], [4.23074, 1.410239, 35.89537], [4.23074, 1.410239, 43.876729], [1.41026, 4.230761, 27.914092], [1.41026, 4.230761, 35.895451], [1.41026, 4.230761, 43.87681], [4.23076, 4.230739, 27.914011], [4.23076, 4.230739, 35.89537], [4.23076, 4.230739, 43.876729], [5.640953, 5.640968, 21.928032], [5.640953, 5.640968, 29.909391], [5.640953, 5.640968, 37.89075], [5.640953, 5.640968, 45.872109], [2.820547, 2.820468, 29.909391], [2.820547, 2.820468, 37.89075], [2.820547, 2.820468, 45.872109], [0.0, -0.0, 23.923372], [0.0, -0.0, 31.904731], [0.0, -0.0, 39.88609], [2.8205, 2.8205, 23.923372], [2.8205, 2.8205, 31.904731], [2.8205, 2.8205, 39.88609], [2.8205, 2.8205, 0.0], [0.0, -0.0, 27.914051], [0.0, -0.0, 35.89541], [0.0, -0.0, 43.876769], [2.8205, 2.8205, 27.914051], [2.8205, 2.8205, 35.89541], [2.8205, 2.8205, 43.876769], [2.82051, 2.4e-05, 25.918712], [2.82051, 2.4e-05, 33.900071], [2.82051, 2.4e-05, 41.88143], [5.64099, 2.820524, 25.918712], [5.64099, 2.820524, 33.900071], [5.64099, 2.820524, 41.88143], [2.82049, 5.640976, 21.928032], [2.82049, 5.640976, 29.909391], [2.82049, 5.640976, 37.89075], [2.82049, 5.640976, 45.872109], [1e-05, 2.820476, 29.909391], [1e-05, 2.820476, 37.89075], [1e-05, 2.820476, 45.872109]]}, "structure_after_relaxing_A": {"symbols": ["O", "O", "O", "O", "O", "O", "O", "O", "O", "O", "O", "O", "O", "O", "O", "O", "O", "O", "O", "O", "O", "O", "O", "O", "O", "O", "O", "O", "O", "O", "O", "O", "O", "Hf", "Hf", "Hf", "Hf", "Hf", "Hf", "Hf", "Hf", "Hf", "Hf", "Hf", "Ca", "Ca", "Ca", "Ca", "Ca", "Ca", "Ca", "Ca", "Ca", "Ca", "Ca", "O", "O", "O", "O", "O", "O", "O", "O", "O", "O", "O", "O", "O", "O", "O", "O", "O", "O", "O", "O", "O", "O", "O", "O", "O", "O", "O", "O", "O", "O", "O", "O", "O", "O", "O", "O", "O", "O", "O", "Ta", "Ta", "Ta", "Ta", "Ta", "Ta", "Ta", "Ta", "Ta", "Ta", "Ta", "Ta", "Ta", "K", "K", "K", "K", "K", "K", "K", "K", "K", "K", "K", "K", "K"], "cell": [[5.641, 0.0, 0.0], [0.0, 5.641, 0.0], [0.0, 0.0, 47.867449]], "positions": [[1.222099, 1.679812, 47.77991], [1.128593, 1.690148, 7.54097], [1.126196, 1.683405, 15.486515], [3.949093, 1.130352, 8.40669], [3.920051, 1.115569, 16.357207], [1.66672, 4.446266, 47.79003], [1.691907, 4.510648, 7.54097], [1.67539, 4.507432, 15.523561], [4.512407, 3.950852, 8.40669], [4.500329, 3.956625, 16.410539], [0.48892, 0.18577, 2.020411], [0.578822, 0.209228, 9.967287], [0.544102, 0.259662, 17.928401], [2.346115, 2.970861, 1.988651], [2.241678, 3.029728, 9.967287], [2.250039, 2.979332, 17.921582], [1.125275, 1.68096, 4.411361], [1.128593, 1.690148, 12.393605], [0.987609, 1.804344, 20.320554], [3.903157, 1.07878, 3.581757], [3.949093, 1.130352, 11.527885], [3.934777, 1.171364, 19.498912], [1.69331, 4.499027, 4.393535], [1.691907, 4.510648, 12.393605], [1.639962, 4.511248, 20.095456], [4.549508, 3.899696, 3.581741], [4.512407, 3.950852, 11.527885], [4.460511, 3.983791, 19.659454], [5.052802, 5.42081, 5.989851], [5.062178, 5.431772, 13.954202], [3.405401, 2.602135, 5.98467], [3.399322, 2.611272, 13.954202], [3.164677, 2.816289, 22.002403], [0.010987, -0.024752, 0.021375], [0.0, 0.0, 7.97383], [-0.01892, 0.015821, 15.939518], [2.8205, 2.8205, 7.97383], [2.813342, 2.817658, 15.937978], [-0.025446, -0.003576, 4.005935], [0.0, 0.0, 11.960745], [0.011403, 0.029613, 19.894577], [2.840384, 2.813237, 4.006536], [2.8205, 2.8205, 11.960745], [2.736216, 2.798836, 19.907105], [2.815354, 5.41774, 1.954458], [2.877977, 5.387498, 9.967287], [2.838815, 5.385859, 17.958137], [5.609755, 2.591865, 1.953218], [5.583523, 2.566998, 9.967287], [5.552434, 2.612689, 18.010456], [2.754892, 0.248773, 5.970357], [2.763023, 0.253502, 13.954202], [0.062089, 3.070707, 5.974799], [0.057477, 3.074002, 13.954202], [-0.06997, 3.078498, 21.910027], [1.381415, 1.439609, 23.80096], [1.41024, 1.410261, 31.904691], [1.411925, 1.418141, 39.876237], [4.23962, 1.398447, 24.013681], [4.23074, 1.410239, 31.904771], [4.22992, 1.418178, 39.887905], [4.016518, 1.300517, 0.36918], [1.393895, 4.183232, 23.808667], [1.41026, 4.230761, 31.904691], [1.412488, 4.235944, 39.87589], [4.255705, 4.204554, 24.048162], [4.23076, 4.230739, 31.904771], [4.22968, 4.235602, 39.887515], [4.367059, 4.044229, 0.379367], [0.084447, -0.008083, 25.932075], [4.7e-05, 3.2e-05, 33.900071], [0.019983, 0.010132, 41.865918], [2.774007, 2.80316, 25.928948], [2.820453, 2.820532, 33.900071], [2.800307, 2.832122, 41.880175], [1.421166, 1.408338, 27.944496], [1.41024, 1.410261, 35.895451], [1.415051, 1.430855, 43.900235], [4.243153, 1.408375, 27.901041], [4.23074, 1.410239, 35.89537], [4.231931, 1.434793, 43.827384], [1.42287, 4.228673, 27.940967], [1.41026, 4.230761, 35.895451], [1.415124, 4.24406, 43.900855], [4.239973, 4.23049, 27.899113], [4.23076, 4.230739, 35.89537], [4.22507, 4.247618, 43.827496], [5.451113, 5.490991, 22.015643], [5.638019, 5.637766, 29.912321], [5.640953, 5.640968, 37.89075], [5.536656, 5.652599, 45.823722], [2.836757, 2.818542, 29.912116], [2.820547, 2.820468, 37.89075], [2.938405, 2.82986, 45.895997], [-0.013585, 0.077957, 23.930973], [0.0, 0.0, 31.904731], [0.001445, 0.006338, 39.890435], [2.839616, 2.888188, 23.926339], [2.8205, 2.8205, 31.904731], [2.819241, 2.826914, 39.878205], [2.760947, 2.811683, 0.008665], [0.01119, 0.001181, 27.922296], [0.0, 0.0, 35.89541], [-0.001058, 0.031172, 43.882284], [2.823327, 2.820905, 27.921449], [2.8205, 2.8205, 35.89541], [2.83398, 2.851196, 43.85774], [2.828313, 0.013082, 25.945137], [2.82051, 2.4e-05, 33.900071], [2.820261, 0.015867, 41.870158], [5.653194, 2.836912, 25.951702], [5.64099, 2.820524, 33.900071], [5.645445, 2.836165, 41.869908], [2.813236, 5.723375, 21.9569], [2.8267, 5.64058, 29.916779], [2.82049, 5.640976, 37.89075], [2.818172, 5.686096, 45.818539], [0.002891, 2.820376, 29.916631], [1e-05, 2.820476, 37.89075], [-0.002828, 2.863365, 45.816272]]}}, "run_times": ["r²SCAN relaxation of a strained layer in the DFT code, 4 runs (20 atoms): 22 to 115 s each on 16 vCPUs (AMD EPYC).", "r²SCAN bands and permittivity of a strained layer in the DFT code, 2 runs (20 atoms): 68 to 81 s each on 16 vCPUs (AMD EPYC, Intel Xeon).", "r²SCAN, HSE06, dielectric-dependent hybrid and spin–orbit levels of a strained layer in the DFT code, 2 runs (20 atoms): 80 to 170 s each on 16 vCPUs (AMD EPYC).", "r²SCAN relaxation of the superlattice (120 atoms): 220 s on 16 vCPUs (AMD EPYC)."]}